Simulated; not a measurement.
{"formula": "CaRuP", "space_group": "P4/nmm", "property": "plasma frequency and Fermi velocity", "method": {"name": "r²SCAN", "program": "The DFT code and BoltzTraP2 26.3.1", "known_error": "In our tests on 28 metals, its plasma frequencies missed the measured ones by 13% in the median and were mostly too high, most of all in the magnets Fe and FeSn, at 1.7 and 2.6 times the measured."}, "notes": ["BoltzTraP2 interpolated the bands from 180 irreducible k-points. The sums over the Fermi surface are at 300 K, without spin–orbit coupling. The plasma frequency is Drude's, unscreened. All electrons are taken to have one mean free path λ, which isn't calculated. Correlations that make electrons heavier are left out."], "values": {"plasma_frequency_eV": 3.39, "rms_fermi_velocity_1e5_m_per_s": 3.38, "resistivity_times_mean_free_path_1e-16_ohm_m2": 15.5, "lowest_plasma_frequency_eV": 3.21, "highest_plasma_frequency_eV": 3.47, "resistivity_times_mean_free_path_along_best_axis_1e-16_ohm_m2": 15.1, "resistivity_times_mean_free_path_along_worst_axis_1e-16_ohm_m2": 16.3}, "structure": {"origin_choice": 2, "cell": {"a": 4.069, "c": 6.69}, "sites": [["Ca", "2c", 0.25, 0.25, 0.3334], ["Ru", "2a", 0.75, 0.25, 0], ["P", "2c", 0.25, 0.25, 0.8175]], "relaxed_in": "r²SCAN", "starting_structure": "a calculated one from the Alexandria database"}, "ground_state": {"method": "r²SCAN", "program": "dft", "energy_above_hull_meV_per_atom": 65, "magnetic_order": "none"}, "notes_on_the_results": {"notes": ["The plasma frequency is 3.47 eV in the ab plane and 3.21 along c, with a root mean square of 3.39. On their own k-mesh, these sums have 0.71 states per eV and atom at the Fermi level.", "The resistivity times λ is 15.1 × 10⁻¹⁶ Ω m² in the ab plane and 16.3 along c, with a harmonic mean of 15.5."]}, "run_times": {"this_property": ["r²SCAN single point with band energies, 3 runs (6 atoms, 384 k-points): from 8 s (bands at 75 k-points) to 12 s (bands at 320 k-points) on 4 vCPUs (Intel Xeon), summing to 28 s.", "BoltzTraP2, band interpolation and Boltzmann transport, 2 runs (6 atoms, 5 bands): 4 s (75 irreducible k-points) and 4 s (180 irreducible k-points) on 4 vCPUs (AMD EPYC).", "Together these used 2.4 vCPU-minutes."]}}